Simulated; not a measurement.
{"series": "Guests making the same hops into vacancies of amorphous W₄N, in which only the guest changes", "guest": "Sb", "host": "amorphous W₄N", "what": "One Sb atom on a site of W, hopping into a vacancy of that site's element beside it. A real glass needn't diffuse by vacancies, which can close up, above all when it's warm.", "method": "Plane-wave PAW DFT in our DFT code, in neutral cells at the host's own lattice, with a Gaussian smearing of 0.1 eV and no vibrational terms. r²SCAN relaxed the atoms to about 0.025 eV/Å, and ran climbing-image elastic bands to 0.06, at the one k-point (¼, ¼, ¼) and without the program's default test that a top has only one unstable direction. Its energies are single points with a search for lower electronic states, on a shifted 2×2×2 mesh, with a smooth cutoff centred on 510 eV, and are extrapolated to no smearing. PBEsol and RPBE have the same structures, scaled to the host's volume in that functional, with no relaxation or search of their own, so a very low barrier can come out negative. They start from r²SCAN's state, or for a foreign guest from V to Ni afresh, with a moment on it.", "search": "The learned potential PET-MAD-S 1.6 tried 24 random vacancies, each with up to three of its nearest like atoms. 24 stayed open at both ends of a hop with a barrier, and each took its easiest such hop. r²SCAN ran 12 of them for the host's own atom, and these are among those that it confirmed. So they aren't a fair sample of all its sites, and probably favour that atom over a guest. A guest starts from that atom's band. The potential also relaxed three bowed paths for it, and r²SCAN ran the lowest that went another way, if that was about as low. Other neighbours' hops, and the vacancy's way back round the guest, weren't tried.", "definitions": "The substitution energy is that of exchanging a host atom for the guest, with both elements as reservoirs. It and the binding count from any lower state to which the host relaxed once its atom was put back (host_settled_by_eV). A vacancy's formation energy is against its own element too. The binding is positive where the guest makes the vacancy cheaper to form. The barrier is the path's top over its start. The activation over the host's own atom is the guest's barrier, less that atom's on the same hop and less the binding. An element's reference is its crystal, relaxed in each functional: rhombohedral Sb; body-centred cubic W. A rate is (kT/h) exp(−barrier/kT), with that prefactor assumed, for a guest that is already at the start. It ignores the hop back, and so is no rate of diffusion. Neighbours lie within 0.45 Å of the sum of the two covalent radii. Charges and volumes are Bader's, and are null where the program warned of unstable basins at or beside the guest, and for Be, whose charges proved erratic. Moments are Hirshfeld's, and in a host that is otherwise no magnet a small one on the cell alone may be an artefact. atoms_near lists those within 3.6 Å of the guest, by their x, y and z from it in Å. band is at the one k-point, and gives each image's distance of the guest from its start in Å, and its energy in eV. Of the other bands, an unfinished one was usually stopped as too high, so its top is no saddle, and one to no well ends under 0.05 eV below its top. band's_warnings are the program's own codes. estimated_change_at_a_relaxed_volume_eV comes from the pressures and the bulk modulus, and isn't included in any value.", "lab_check": "This sort of host hasn't been checked. In metallic glasses, changes between guests in the main method's mean activation over the host's own atom missed those in measured activation energies of diffusion by 105% of their size.", "known_errors": "Sites differ, and one guest's barriers in one host scatter by a median 60% of their mean. A missed path leaves a barrier too high. Twice as many bowed paths from another seed moved 48 barriers by a mean of 0.000 eV (0.0% of their mean size). Going from the one k-point to the mesh moved 1309 barriers of voids and vacancies by a mean of 0.05 eV (5% of their mean size), and a 3×3×3 mesh then moved 16 voids' barriers by a mean of 0.02 eV (1% of their mean size). VASP's r²SCAN, on the same structures, differed from 23 barriers by a mean of 0.005 eV (0.5% of their mean size). The test of a top's order left 13 voids' barriers unchanged, 12 of them in metallic glasses. Three more, in trial cells of nitrides, gave no comparison, as the repeat found a lower start. No larger cell was tried.", "the_host": {"cells": "3 periodic cells with no surface, chosen from four or five for a low energy and no strong Bragg peak, though so small a cell can be partly ordered or demixed. Learned potentials quenched them from the melt (NEP89, under 1 GPa, at about 200 and 600 K/ps; PET-MAD-S 1.6 at about 1000 K/ps), with springs to keep hot anions from pairing. The learned PET-MAD-S 1.6 annealed each briefly and kept whichever of 550 or more local disturbances, swaps of unlike atoms among them, lowered it, and r²SCAN relaxed it to about zero stress. Such a glass can still settle further, and a deposited film can be more porous, less pure or crystalline.", "atoms_in_a_cell": {"N": 20, "W": 80}, "in_r²SCAN_without_spin": {"density_g_cm3": 17.42, "one_cell's_rough_bulk_modulus_GPa": 300, "states_at_the_Fermi_level_per_eV_and_atom": 0.53, "mean_Bader_charges_e": {"N": -1.56, "W": 0.39}}}, "over_the_hops": {"on_W_sites": {"substitution_energy_eV": {"count": 4, "mean": {"r²SCAN": 1.18, "PBEsol": 0.99, "RPBE": 1.26}, "r²SCAN's_range": [0.36, 2.29], "r²SCAN's_standard_error": 0.41, "methods'_agreement_beyond_0.05_eV": {"on_each_member's_sign": {"agree": 3, "disagree": 0, "too_close_to_tell": 1}, "on_each_pair's_order": {"agree": 6, "disagree": 0}}}, "binding_to_the_vacancy_eV": {"count": 2, "mean": {"r²SCAN": 0.94, "PBEsol": 0.92, "RPBE": 0.92}, "r²SCAN's_range": [0.76, 1.11], "r²SCAN's_standard_error": 0.17, "methods'_agreement_beyond_0.05_eV": {"on_each_member's_sign": {"agree": 2, "disagree": 0}, "on_each_pair's_order": {"agree": 1, "disagree": 0}}}, "barrier_eV": {"count": 2, "mean": {"r²SCAN": 0.53, "PBEsol": 0.41, "RPBE": 0.41}, "r²SCAN's_range": [0.38, 0.68], "r²SCAN's_standard_error": 0.15, "methods'_agreement_beyond_0.05_eV": {"on_each_member's_sign": {"agree": 2, "disagree": 0}, "on_each_pair's_order": {"agree": 1, "disagree": 0}}}, "activation_over_the_host's_own_atom_eV": {"count": 2, "mean": {"r²SCAN": -1.36, "PBEsol": -1.35, "RPBE": -1.39}, "r²SCAN's_range": [-1.58, -1.13], "r²SCAN's_standard_error": 0.23, "methods'_agreement_beyond_0.05_eV": {"on_each_member's_sign": {"agree": 2, "disagree": 0}, "on_each_pair's_order": {"agree": 1, "disagree": 0}}}}}, "hops": [{"hop": 1, "cell": 1, "between_sites_of": "W", "barrier_eV": {"r²SCAN": 0.68, "PBEsol": 0.58, "RPBE": 0.55}, "end_over_start_eV": {"r²SCAN": 0.04, "PBEsol": 0.0, "RPBE": 0.01}, "substitution_energy_eV": {"r²SCAN": 1.18, "PBEsol": 1.05, "RPBE": 1.33}, "binding_to_the_vacancy_eV": {"r²SCAN": 0.76, "PBEsol": 0.76, "RPBE": 0.75}, "activation_over_the_host's_own_atom_eV": {"r²SCAN": -1.58, "PBEsol": -1.54, "RPBE": -1.59}, "barrier_of_the_host's_own_atom_eV": {"r²SCAN": 1.49, "PBEsol": 1.36, "RPBE": 1.4}, "vacancy's_formation_energy_with_no_guest_eV": {"r²SCAN": 2.78, "PBEsol": 2.84, "RPBE": 2.61}, "log10_of_the_hop's_rate_per_s": {"100 °C": {"r²SCAN": 3.7, "PBEsol": 5.0, "RPBE": 5.5, "spread": 1.8}, "400 °C": {"r²SCAN": 8.1, "PBEsol": 8.8, "RPBE": 9.0, "spread": 0.9}}, "in_r²SCAN": {"with_no_vacancy": {"distance_from_the_site_Å": 0.1, "neighbours": {"W": {"count": 12, "shortest_Å": 2.65, "mean_Å": 2.86}}, "charge_e": -0.38, "volume_Å³": 17.8, "moment_μB": 0.0}, "at_the_start": {"neighbours": {"W": {"count": 11, "shortest_Å": 2.63, "mean_Å": 2.91}}, "charge_e": -0.32, "volume_Å³": 19.7, "moment_μB": 0.0, "atoms_near": "W -1.37 -1.76 1.39; W 1.66 1.36 -1.77; W -0.75 2.40 -1.20; W 2.74 -0.02 0.54; W -2.65 -0.48 -0.80; W 0.74 0.03 2.73; W -0.56 -0.33 -2.77; W 1.21 2.41 1.07; W 2.01 -1.67 -1.59; W -0.58 -2.75 -1.38; W 1.89 -2.28 1.79"}, "at_the_top": {"neighbours": {"W": {"count": 11, "shortest_Å": 2.64, "mean_Å": 3.03}}, "charge_e": -0.19, "volume_Å³": 20.1, "moment_μB": 0.0, "atoms_near": "W -0.12 1.86 -1.86; W -0.71 -2.43 0.77; W 1.88 1.87 0.55; W 1.47 -0.58 2.22; W -2.04 -1.17 -1.42; W 2.21 0.69 -2.26; W 3.23 -0.59 -0.07; W -2.94 1.44 -0.54; W -0.61 3.20 0.67; W 0.11 -0.92 -3.20; W -3.14 -0.74 1.12; W -1.50 -0.76 3.08; W 0.18 1.76 3.03; N 2.20 1.33 2.49"}, "moving_most_across_the_top": "the guest", "at_the_end": {"neighbours": {"W": {"count": 11, "shortest_Å": 2.74, "mean_Å": 2.86}}, "charge_e": -0.46, "volume_Å³": 19.5, "moment_μB": 0.0}, "jump_Å": 2.01, "neighbours_left_behind": 6, "other_atoms_that_moved_over_1_Å": [], "band": [[0.0, 0.0], [0.0, 0.08], [0.3, 0.15], [1.1, 0.59], [1.6, 0.29], [2.0, 0.05], [2.0, -0.04]], "moved_with_spin": false, "rise_in_the_cell's_pressure_from_start_to_top_GPa": -0.16, "estimated_change_at_a_relaxed_volume_eV": {"barrier": -0.01}}}, {"hop": 2, "cell": 1, "between_sites_of": "W", "no_barrier": "From both sites the guest relaxed to within 1 Å of one place, so it makes no hop between them.", "no_binding": "The guest's places with and without the vacancy are 2.6 Å apart, so the difference between two sites would count as binding.", "doubts": ["At the start, the guest lies over 1 Å from its place in the hop of the host's own atom."], "substitution_energy_eV": {"r²SCAN": 2.29, "PBEsol": 2.12, "RPBE": 2.19}, "barrier_of_the_host's_own_atom_eV": {"r²SCAN": 0.72, "PBEsol": 0.54, "RPBE": 0.64}, "vacancy's_formation_energy_with_no_guest_eV": {"r²SCAN": 2.78, "PBEsol": 2.98, "RPBE": 2.64}, "in_r²SCAN": {"with_no_vacancy": {"distance_from_the_site_Å": 0.6, "neighbours": {"W": {"count": 9, "shortest_Å": 2.62, "mean_Å": 2.85}}, "charge_e": -0.24, "volume_Å³": 19.0, "moment_μB": 0.0}, "at_the_start": {"neighbours": {"W": {"count": 12, "shortest_Å": 2.72, "mean_Å": 3.0}}, "charge_e": -0.3, "volume_Å³": 20.9, "moment_μB": 0.0, "atoms_near": "W -1.45 2.30 -0.04; W 2.54 -0.93 -0.57; W -0.51 -1.17 2.61; W -2.61 -0.15 1.28; W 1.15 -2.52 1.00; W -0.26 1.61 2.51; W 1.69 2.38 0.78; N -1.03 0.44 -2.82; W 0.83 -0.23 -2.94; W 1.64 1.96 -1.77; W 0.31 -2.68 -1.58; W 2.13 0.02 2.31; W -1.72 -2.70 0.52; N -1.73 -2.63 -1.66"}}}, {"hop": 3, "cell": 2, "between_sites_of": "W", "barrier_eV": {"r²SCAN": 0.38, "PBEsol": 0.24, "RPBE": 0.26}, "end_over_start_eV": {"r²SCAN": 0.31, "PBEsol": 0.19, "RPBE": 0.24}, "substitution_energy_eV": {"r²SCAN": 0.89, "PBEsol": 0.79, "RPBE": 1.05}, "binding_to_the_vacancy_eV": {"r²SCAN": 1.11, "PBEsol": 1.09, "RPBE": 1.09}, "activation_over_the_host's_own_atom_eV": {"r²SCAN": -1.13, "PBEsol": -1.15, "RPBE": -1.2}, "barrier_of_the_host's_own_atom_eV": {"r²SCAN": 0.39, "PBEsol": 0.3, "RPBE": 0.37}, "vacancy's_formation_energy_with_no_guest_eV": {"r²SCAN": 1.91, "PBEsol": 2.06, "RPBE": 1.84}, "log10_of_the_hop's_rate_per_s": {"100 °C": {"r²SCAN": 7.8, "PBEsol": 9.7, "RPBE": 9.4, "spread": 1.9}, "400 °C": {"r²SCAN": 10.3, "PBEsol": 11.4, "RPBE": 11.2, "spread": 1.1}}, "in_r²SCAN": {"with_no_vacancy": {"distance_from_the_site_Å": 0.0, "neighbours": {"W": {"count": 11, "shortest_Å": 2.66, "mean_Å": 2.89}}, "charge_e": -0.4, "volume_Å³": 19.6, "moment_μB": 0.0}, "at_the_start": {"neighbours": {"W": {"count": 10, "shortest_Å": 2.75, "mean_Å": 2.95}}, "charge_e": -0.36, "volume_Å³": 22.4, "moment_μB": 0.0, "atoms_near": "W 1.60 2.09 0.79; W -1.39 -2.26 1.03; W 1.15 -0.80 2.48; W -0.14 -2.38 -1.60; W -2.62 -0.91 -0.95; W -0.90 0.73 -2.70; W -0.68 2.71 -1.03; W 2.00 1.32 -1.86; W 1.58 -2.61 0.58; W 3.21 -0.22 0.36; N 2.89 -1.92 -0.78"}, "at_the_top": {"neighbours": {"W": {"count": 11, "shortest_Å": 2.74, "mean_Å": 3.11}}, "charge_e": -0.19, "volume_Å³": 21.8, "moment_μB": 0.0, "atoms_near": "W 2.19 1.64 0.21; W -0.77 -2.65 0.48; W -0.12 2.31 -1.60; W 1.70 -1.24 1.90; W -2.07 -1.34 -1.51; N -3.15 0.30 -0.50; W -0.20 3.13 0.87; W -0.34 0.31 -3.23; W -2.55 2.06 0.49; W -3.08 -0.71 1.30; W -1.54 1.19 2.81; W 0.42 -2.68 -2.12; W 1.33 1.74 2.79; W 2.53 0.89 -2.39"}, "moving_most_across_the_top": "the guest", "at_the_end": {"neighbours": {"W": {"count": 11, "shortest_Å": 2.79, "mean_Å": 3.01}}, "charge_e": -0.27, "volume_Å³": 21.3, "moment_μB": 0.0}, "jump_Å": 1.39, "neighbours_left_behind": 5, "other_atoms_that_moved_over_1_Å": [], "band": [[0.0, 0.0], [0.2, 0.05], [0.5, 0.19], [0.7, 0.3], [0.9, 0.34], [1.2, 0.29], [1.4, 0.25]], "moved_with_spin": false, "rise_in_the_cell's_pressure_from_start_to_top_GPa": -0.27, "estimated_change_at_a_relaxed_volume_eV": {"barrier": -0.01}}}, {"hop": 4, "cell": 3, "between_sites_of": "W", "no_barrier": "From both sites the guest relaxed to within 1 Å of one place, so it makes no hop between them.", "no_binding": "Beside the vacancy the guest led to an arrangement that is lower for the host's own atom too, and that gain would count as binding.", "substitution_energy_eV": {"r²SCAN": 0.36, "PBEsol": 0.01, "RPBE": 0.45}, "barrier_of_the_host's_own_atom_eV": {"r²SCAN": 0.61, "PBEsol": 0.49, "RPBE": 0.56}, "vacancy's_formation_energy_with_no_guest_eV": {"r²SCAN": 2.11, "PBEsol": 2.2, "RPBE": 1.99}, "in_r²SCAN": {"with_no_vacancy": {"distance_from_the_site_Å": 0.5, "neighbours": {"W": {"count": 8, "shortest_Å": 2.64, "mean_Å": 2.86}}, "charge_e": -0.45, "volume_Å³": 21.8, "moment_μB": 0.0}, "at_the_start": {"neighbours": {"W": {"count": 7, "shortest_Å": 2.67, "mean_Å": 2.99}}, "charge_e": -0.37, "volume_Å³": 24.8, "moment_μB": 0.0, "atoms_near": "W -1.42 -0.04 2.26; W 0.67 -0.66 -2.54; W 0.72 -2.54 1.35; W 2.10 1.95 -0.87; N 2.50 -1.35 1.18; W 1.31 2.07 1.96; W -1.64 -1.79 -2.04; W -2.58 -1.93 0.51; N -1.73 2.28 -1.97; W -1.34 2.84 1.55; N 0.63 3.34 -1.04; W 3.32 -0.98 -0.91; W 3.34 0.55 1.22"}}}], "run_times": ["r²SCAN relaxations and elastic bands in our DFT code, for a hop into a vacancy, 3 runs (99 atoms): 30 to 52 s each on one H200.", "searches for lower electronic states, and single points in r²SCAN, PBEsol and RPBE, in our DFT code, 7 runs (99 to 100 atoms): 28 to 94 s each on one H200.", "a search for paths on the learned potential PET-MAD-S 1.6, 4 runs (99 atoms): 49 to 386 s each on 4 vCPUs (Intel Xeon).", "r²SCAN relaxations and elastic bands in our DFT code, for a hop into a vacancy, 5 runs (99 atoms): 18 to 34 s each on one H100.", "searches for lower electronic states, and single points in r²SCAN, PBEsol and RPBE, in our DFT code, 8 runs (99 to 100 atoms): 31 to 99 s each on one H100.", "r²SCAN relaxations in our DFT code, of a guest on the host's site, 4 runs (100 atoms): 114 to 239 s each on 8 vCPUs (AMD EPYC 9755).", "r²SCAN relaxation of an element's crystal in our DFT code, 2 runs (1 to 2 atoms): 9 to 18 s each on 8 vCPUs (AMD EPYC).", "PBEsol relaxation of an element's crystal in our DFT code, 2 runs (1 to 2 atoms): 7 to 12 s each on 8 vCPUs (AMD EPYC).", "RPBE relaxation of an element's crystal in our DFT code, 2 runs (1 to 2 atoms): 8 to 16 s each on 8 vCPUs (AMD EPYC)."]}